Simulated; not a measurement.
{"formula": "YCrPt6", "space_group": "P4/mmm", "property": "relaxed structure and formation energy", "method": {"name": "r²SCAN", "program": "our DFT code", "known_error": "On magnetic metals in our tests, it missed measured formation enthalpies by 0.08 eV per atom and volumes by 2% on average. Its competing phases and elements may have used any of our builds. Put on one zero, their energies agreed within 0.13 meV per atom in nine of ten, but about one magnetic run in fifty ended in another state."}, "notes": ["A learned potential took the relaxation's first steps, and DFT finished it. No distortion of lower symmetry was looked for, except any that an order of spins or orbitals brings, so the crystal may be unstable against one.", "The values with spin–orbit coupling rest on a further run, with no atom moved and the spins started along c. All the others leave it out. In our tests on six compounds, our DFT code and VASP differed by 0.01 eV per atom on average in the coupling's effect on the formation energy.", "The hull is built from a list of measured and predicted phases of these elements, in the same method. Most of those were relaxed by a learned potential and then loosely by DFT, which in a few left the potential's cell as it was.", "In our tests the cohesive energies of 22 transition metals missed by 0.4 eV per atom on average, and a compound carries its elements' errors in proportion.", "The states at the Fermi level are averaged over about 0.1 eV.", "A label such as Pt1 counts that element's sites, in the structure's order.", "Our list of phases has no other structure of this formula, so none was compared.", "r²SCAN puts the magnetic metals Cr, Fe and Co too low in energy beside many of their compounds, so one that has been made can seem unstable, most of all where that element is among its competing phases. In our tests, the formation energies of CoSb, Co₂P, Zr₂Co, HfCo₂, FeGe, FeSi and Cr₃Si lay about 0.1 to 0.2 eV per atom above measured ones, but those of Pt's alloys with Cr or Fe (CrPt₃, FePt, FePt₃ and Fe₃Pt) lay about as far below.", "r²SCAN can give a metal moments that are too large, or that the real one lacks, and can choose the wrong order."], "structure": {"cell": {"a": 3.994, "c": 8.052}, "sites": [["Y", "1a", 0, 0, 0], ["Cr", "1b", 0, 0, 0.5], ["Pt", "1c", 0.5, 0.5, 0], ["Pt", "1d", 0.5, 0.5, 0.5], ["Pt", "4i", 0, 0.5, 0.2639]], "relaxed_in": "r²SCAN", "before_relaxation": {"source": "a calculated one from the Alexandria database", "space_group": "P4/mmm", "cell": {"a": 4.019, "c": 8.089}, "sites": [["Y", "1a", 0, 0, 0], ["Cr", "1b", 0, 0, 0.5], ["Pt", "1c", 0.5, 0.5, 0], ["Pt", "1d", 0.5, 0.5, 0.5], ["Pt", "4i", 0, 0.5, 0.2658]]}}, "values": {"formation_energy_eV_per_atom": -0.658, "energy_above_hull_meV_per_atom": 39, "cohesive_energy_eV_per_atom": 5.87, "band_gap_eV": 0.0, "states_at_fermi_level_per_eV_per_atom": 1.23, "unenhanced_sommerfeld_coefficient_mJ_per_K2_per_mol_of_atoms": 2.9, "density_g_per_cm3": 16.95, "volume_Å3_per_atom": 16.06, "magnetic_order": "antiferromagnetic", "kind_of_order_is_decided_in_this_method": true, "net_moment_μB_per_formula_unit": 0.0, "formation_energy_with_spin_orbit_eV_per_atom": -0.628, "band_gap_with_spin_orbit_eV": 0.0, "states_at_fermi_level_with_spin_orbit_per_eV_per_atom": 1.16, "dimensions_of_bonding": 3, "is_polar": false, "nearest_neighbours_Å": {"Cr–Pt": 2.76, "Pt–Pt": 2.76, "Y–Pt": 2.82}, "neighbours": {"Y": "12 Pt (4 at 2.82 and 8 at 2.92 Å) [cuboctahedron]", "Cr": "12 Pt (8 at 2.76 and 4 at 2.82 Å) [cuboctahedron]", "Pt1": "4 Y at 2.82 Å and 8 Pt at 2.92 Å [cuboctahedron]", "Pt2": "8 Pt at 2.76 Å and 4 Cr at 2.82 Å [cuboctahedron]", "Pt3": "2 Cr at 2.76 Å, 8 Pt (2 at 2.76, 4 at 2.82 and 2 at 2.92 Å) and 2 Y at 2.92 Å [cuboctahedron]"}, "shortest_distances_of_other_pairs_Å": {"Y–Y": 3.99, "Cr–Cr": 3.99}, "lowest_mixture_of_other_formulas": [{"formula": "CrPt2", "space_group": "I4/mmm", "share_of_atoms": 0.375, "formation_energy_eV_per_atom": -0.413, "structure_is_from": "our own calculations"}, {"formula": "YPt5", "space_group": "P6/mmm", "share_of_atoms": 0.375, "formation_energy_eV_per_atom": -0.741, "structure_is_by_analogy": true}, {"formula": "YPt3", "space_group": "Pm-3m", "share_of_atoms": 0.25, "formation_energy_eV_per_atom": -1.057, "structure_is_from": "the Materials Project"}], "energy_above_that_mixture_meV_per_atom": 39}, "notes_on_the_results": {"notes": ["The formation energy is relative to hcp Y (ferromagnetic in r²SCAN, unlike the real metal; the moments lower that metal by about 40 meV per Y atom), antiferromagnetic bcc Cr and fcc Pt."]}, "run_times": {"relaxation_and_ground_state": ["The learned potential PET-OMat, first guess at the structure, which DFT may not use (8 atoms): 9 s on 4 vCPUs (AMD EPYC).", "Our DFT code, r²SCAN single point, 8 runs (spin-polarised): from 9 s (8 atoms, 64 k-points) to 23 s (16 atoms, 147 k-points, light settings) on 4 vCPUs (AMD EPYC), summing to 2.0 min.", "Our DFT code, r²SCAN single point, 4 runs (16 atoms, spin-polarised): from 11 s (150 k-points, light settings) to 24 s (324 k-points) on 16 vCPUs (AMD EPYC), summing to 63 s.", "Our DFT code, r²SCAN relaxation, 2 runs (spin-polarised, 4 steps): 12 s (8 atoms, 294 k-points) and 74 s (16 atoms, 324 k-points) on 16 vCPUs (AMD EPYC).", "Our DFT code, r²SCAN single point with band energies (16 atoms, 324 k-points, bands at 111 k-points, spin-polarised): 39 s on 16 vCPUs (AMD EPYC).", "Our DFT code, r²SCAN single point with density of states (16 atoms, 98 k-points, 784-point k-mesh for the density of states, spin-polarised): 22 s on 16 vCPUs (AMD EPYC).", "Our DFT code, r²SCAN+SOC single point with density of states (16 atoms, 98 k-points, 784-point k-mesh for the density of states): 70 s on 16 vCPUs (AMD EPYC).", "Together these used 83 vCPU-minutes."]}}